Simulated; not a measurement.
{"formula": "Mn2CrSi", "space_group": "Fm-3m", "property": "Bader charges", "method": {"name": "r²SCAN, with Bader's analysis of the density", "program": "our DFT code", "known_error": "In our tests on over 100 crystals, our DFT code's and VASP's mean charges of an element differed by 0.01 e in the median, and by about 0.3 e at most, in perchlorates, where our DFT code's match a calculation with all the electrons."}, "notes": ["A Bader charge is not an oxidation state: in a salt it's usually smaller, and in an alloy it also counts how the atoms share the space.", "Our own script averages the atoms' charges, and gives any maximum of the density on a bond between two like atoms of a non-metal or metalloid to those atoms.", "Electrons between the atoms, as in an electride, count as an atom's unless the density has a maximum there.", "The remaining notes are on the crystal's structure and ground state.", "r²SCAN puts the magnetic metals Cr, Fe and Co too low in energy beside many of their compounds, so one that has been made can seem unstable, most of all where that element is among its competing phases.", "r²SCAN can give a metal moments that are too large, or that the real one lacks, and can choose the wrong order.", "r²SCAN's large moments on Mn made several metals' volumes over 5% too large in our tests."], "values": {"mean_charges_e": {"Mn": 0.27, "Cr": 0.39, "Si": -0.93}, "mean_basin_volumes_Å3": {"Mn": 12.3, "Cr": 12.2, "Si": 17.4}}, "structure": {"cell": {"a": 6.005}, "sites": [["Mn", "8c", 0.25, 0.25, 0.25], ["Cr", "4a", 0, 0, 0], ["Si", "4b", 0.5, 0.5, 0.5]], "relaxed_in": "r²SCAN", "starting_structure": "a calculated one from the Alexandria database"}, "ground_state": {"method": "r²SCAN", "program": "our DFT code", "energy_above_hull_meV_per_atom": 142, "magnetic_order": "ferrimagnetic"}, "run_times": {"this_property": ["Our DFT code, r²SCAN single point with Bader charges (4 atoms, 16×16×16 k-mesh, spin-polarised): 27 s on 4 vCPUs (AMD EPYC)."]}}